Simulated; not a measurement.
{"formula": "Sr3Pd4Si4", "space_group": "Immm", "property": "Bader charges", "method": {"name": "r²SCAN, with Bader's analysis of the density", "program": "our DFT code", "known_error": "In our tests on over 100 crystals, our DFT code's and VASP's mean charges of an element differed by 0.01 e in the median, and by about 0.3 e at most, in perchlorates, where our DFT code's match a calculation with all the electrons."}, "notes": ["Sites are numbered by element in the order of the structure's list, and are given only where an element's atoms differ by 0.05 e or more.", "A Bader charge is not an oxidation state: in a salt it's usually smaller, and in an alloy it also counts how the atoms share the space.", "Our own script averages the atoms' charges, and gives any maximum of the density on a bond between two like atoms of a non-metal or metalloid to those atoms.", "Electrons between the atoms, as in an electride, count as an atom's unless the density has a maximum there."], "structure": {"cell": {"a": 4.274, "b": 4.44, "c": 24.287}, "sites": [["Sr", "2a", 0, 0, 0], ["Sr", "4j", 0.5, 0, 0.1459], ["Pd", "4i", 0, 0, 0.248], ["Pd", "4j", 0.5, 0, 0.3998], ["Si", "4i", 0, 0, 0.4518], ["Si", "4j", 0.5, 0, 0.2984]], "relaxed_in": "r²SCAN", "starting_structure": "a calculated one from the Open Quantum Materials Database"}, "values": {"mean_charges_e": {"Sr": 1.4, "Pd": -0.93, "Si": -0.13}, "charges_of_unlike_sites_e": {"Pd1": -0.81, "Pd2": -1.05, "Si1": -0.5, "Si2": 0.25}, "mean_basin_volumes_Å3": {"Sr": 18.3, "Pd": 23.7, "Si": 20.2}}, "ground_state": {"method": "r²SCAN", "program": "our DFT code", "energy_above_hull_meV_per_atom": 16, "magnetic_order": "none"}, "run_times": {"this_property": ["Our DFT code, r²SCAN single point with Bader charges (11 atoms, 400 k-points): 37 s on 4 vCPUs (AMD EPYC)."]}}